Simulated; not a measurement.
{"formula": "Fr2KZnF6", "space_group": "Fm-3m", "property": "optical response and colour of a metal", "method": {"name": "r²SCAN", "program": "dft", "known_error": "In our tests on 21 metals, its reflectance near 633 nm missed the measured one by 4 percentage points in the median, but by 19 to 28 in copper, TiN and AuAl₂, and in an earlier test by 38 in VN."}, "notes": ["The spectrum is that of independent particles, without local fields or spin–orbit coupling. The free electrons' damping isn't calculated, but taken as 0.1 eV. The transitions between bands are smeared by 0.1 eV, and their lifetimes, which would smooth peaks and dips, are left out.", "A reflectance is a flat surface's at normal incidence, and the colour is that of its mirror reflection in daylight. They and ε are means over polarisations. The film is free-standing and has that mean ε, and the sunlight is AM1.5G. The sphere is far smaller than the wavelength, and a value for a range is a mean over photon energy. The dip is the lowest clear local minimum from 390 to 750 nm, and its place is only rough.", "These are the figures of the magnetic order that is given, and can change much with that order. The plasma energy and colour can be far off if the moments are false.", "The lowest plasmon is taken as the first energy at which ε₁ rises through zero with an ε₂ under 2, or under 5 if that zero is sharp. The strongest peak of energy loss can lie far higher.", "The remaining notes are on the crystal's structure and ground state.", "Nearly all the compounds of Fr from which the hull is built are copies of like elements' compounds, so a missing competing phase is likelier than usual.", "Without a U, r²SCAN can turn an insulating oxide or halide with moments into a metal.", "r²SCAN can give a metal moments that are too large, or that the real one lacks, and can choose the wrong order."], "caution": "The crystal's structure or ground state is in some doubt; see the notes after the results.", "structure": {"cell": {"a": 9.11}, "sites": [["Fr", "8c", 0.25, 0.25, 0.25], ["K", "4a", 0, 0, 0], ["Zn", "4b", 0.5, 0.5, 0.5], ["F", "24e", 0.2855, 0, 0]], "relaxed_in": "r²SCAN", "starting_structure": "a guess, made by putting other elements into another crystal's structure, with its cell estimated from like compounds, by learned potentials and a fit to DFT's volumes"}, "values": {"unscreened_plasma_energy_of_free_electrons_eV": 0.81, "lowest_plasmon_eV": 0.53, "interband_onset_eV": 0.94, "width_of_clear_window_above_plasmon_eV": 0.4, "reflectance_percent": {"450 nm": 16, "550 nm": 16, "633 nm": 8, "650 nm": 8}, "permittivity_at_633_nm": {"ε1": 3.3, "ε2": 0.01}, "dip_in_reflectance": {"wavelength_nm": 420, "reflectance_percent": 0}, "interband_ε2": {"0.5 eV": 0.0, "0.75 eV": 0.38, "1 eV": 1.1, "1.25 eV": 0.74, "1.5 eV": 0.31, "2 eV": 0.02, "3 eV": 0.0, "5 eV": 0.0}, "colour_CIELAB": {"L*": 46, "a*": -24, "b*": 3, "C*": 24}, "sunlight_absorbed_by_an_opaque_piece_percent": 91, "daylight_through_a_10_nm_film_percent": 82, "absorption_of_a_small_sphere_in_water_um2_per_um3": {"400 to 700 nm": 10, "700 to 1350 nm": 2.4}, "mean_interband_ε2_from_800_to_2500_nm": 0.6}, "ground_state": {"method": "r²SCAN", "program": "dft", "energy_above_hull_meV_per_atom": 0, "magnetic_order": "ferromagnetic", "kind_of_order_is_decided_in_this_method": false}, "notes_on_the_results": {"notes": ["With the transitions between bands, the lowest plasmon lies at 0.53 eV, where the mean ε₁ rises through zero and ε₂, with the free electrons' part, is 0.41.", "Up to 8 eV, the mean ε₂ of the transitions between bands has local peaks of 1.1 at 1.0 eV and 4.8 at 2.5 eV. It first reaches 1 at 0.94 eV. It stays under 1 from the plasmon up to 0.94 eV, which is a clear window of 0.40 eV.", "Between 0.5 and 5 eV, a small sphere of it in water absorbs with its most prominent peak at 2.58 eV, where its cross-section for each volume is 38 μm² per μm³ and ε is 0.07 + 3.0i. The sphere's plasmon needs ε₁ near −3.5 and a small ε₂.", "The remaining notes are on the crystal's structure and ground state.", "The magnetic order is undecided, since the lowest states are too close to rank with confidence.", "The Zn ions lie on a symmetry axis and, by a rough count from the net moment, may have their d level partly filled. Uniform strains that split it led to no clearly lower state, but no run started from a Jahn–Teller distortion that alternates from ion to ion. So r²SCAN could have missed a gap that needs such a distortion, or an order of the orbitals or charges."]}, "run_times": {"this_property": ["r²SCAN single point with independent-particle optics (10 atoms, 8×8×8 k-mesh, 56 empty bands, k·p interpolation between the k-points, spin-polarised): 5.2 min on 4 vCPUs (AMD EPYC)."]}}